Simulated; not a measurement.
{"formula": "Sr2In3Bi3", "space_group": "Pmmm", "property": "surface energy and work function", "of": {"face": "(0 1 0)", "terminations": ["In3Bi, with Sr2Bi2 at 2.53 Å beneath it as cut", "Sr2Bi2, with In3Bi at 2.53 Å beneath it as cut"]}, "method": {"name": "r²SCAN+rVV10 on a slab", "program": "dft", "known_error": "In our r²SCAN tests, work functions were 0.2 eV too low on average and up to 0.7 (37 faces of 16 crystals), and five elements' mean surface energies within 21% of measurement; compounds' are untested."}, "notes": ["The surface stress is rough: in our test on one face of a metal, it went from 0.8 to 1.9 N/m with the mesh and the thickness.", "The cut breaks 12.6 In–Bi (3.41 to 3.66 Å), 12.6 Sr–In (3.50 to 3.54 Å), 4.2 Bi–Bi (3.49 Å) and 4.2 Sr–Bi (3.52 Å) bonds per nm², for the two new faces together.", "The slab's two sides differ, so its energy and stress are their means, and any pair of numbers is in the order of the terminations.", "The slab is bare and stoichiometric. A learned potential (PET-OMat) chose its cut and starting positions, from which r²SCAN+rVV10 relaxed it, with its middle held. A reconstruction may have been missed, and no other thickness was tried.", "The values leave out spin–orbit coupling."], "structure": {"cell": {"a": 4.817, "b": 5.058, "c": 9.866}, "sites": [["Sr", "2q", 0, 0, 0.2515], ["In", "1e", 0, 0.5, 0], ["In", "2t", 0.5, 0.5, 0.2312], ["Bi", "1b", 0.5, 0, 0], ["Bi", "1d", 0.5, 0, 0.5], ["Bi", "1g", 0, 0.5, 0.5]], "relaxed_in": "r²SCAN+rVV10", "starting_structure": "a calculated one from the Alexandria database", "slab": {"atoms": 24, "thickness_A": 15.2, "surface_cell": {"a": 4.82, "b": 9.87, "gamma": 90.0}}}, "values": {"mean_surface_energy_J_per_m2": 0.58, "work_function_eV": [4.09, 3.17], "mean_tensile_surface_stress_averaged_over_directions_N_per_m": 1.0, "outer_atoms_move_out_from_slab_middle_A": [{"In": 0.2, "Bi": -0.06}, {"Sr": 0.03, "Bi": {"least": -0.12, "greatest": -0.01}}]}, "ground_state": {"method": "r²SCAN+rVV10", "program": "dft", "energy_above_hull_meV_per_atom": 72, "magnetic_order": "none"}, "notes_on_the_results": {"notes": ["Another cut of this face gives 0.64 J/m², as the mean of its two sides."]}, "run_times": {"this_property": ["The learned potential PET-OMat, first guess at the structure, which DFT may not use (8 atoms): 6 s on 4 vCPUs (Intel Xeon).", "The learned potential PET-OMat, screening and relaxations of candidate slabs, 3 runs (at most 112 atoms): from 22 s (1 face) to 3.8 min (12 faces) on 16 vCPUs, summing to 4.8 min.", "r²SCAN+rVV10 relaxation in a fixed cell, 6 runs (cell with vacuum): from 20 s (16 atoms, 64 k-points, 4 steps) to 3.5 min (32 atoms, 32 k-points, 12 steps) on 16 vCPUs, summing to 8.8 min.", "r²SCAN+rVV10 single point, 10 runs: from 9 s (8 atoms, 936 k-points) to 3.1 min (32 atoms, 66 k-points, cell with vacuum) on 16 vCPUs, summing to 10 min.", "Together these used 6.3 vCPU-hours.", "These runs were for 6 cuts of its faces together."]}}